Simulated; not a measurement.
{"series": "Cl_S in monolayer WS₂", "what_changes": "the biaxial strain", "about": "These values are gathered from the members' own records, and the series may have further members that aren't given here. A pair of members is compared in the methods that have both. The methods disagree on it if two put it in opposite orders, each by more than any stated margin, and it's otherwise too close to tell if one is within that margin. Signs are counted likewise. A percentage is null where the mean size is within the margin. Agreement between methods doesn't show that they're right.", "quantities": [{"quantity": "the neutral defect's formation energy, with every element from its own phase, in eV", "methods_and_checks": ["Plane-wave DFT, of single defects or pairs in free-standing monolayers, in cells of 72 to 252 sites at Γ, with no spin–orbit coupling. Each charge's lowest shape and spin was searched for, and charged cells are corrected to a lone defect. HSE06, r²SCAN+rVV10 and rev-vdW-DF2 are relaxed on their own lattices. The screened hybrid, whose exact exchange follows the sheet's screening, is a single point on HSE06's structure. X_Y is X on a site of Y, v a vacancy, ad an adatom and i an interstitial. The levels missed their lab check, by about 15% of the gap against 12 that were measured on substrates, and ordered those no better than chance. HSE06's type of doping was right in 24 of 26 cases. No formation energy was checked against a measurement."], "members": [{"member": "-2%", "HSE06": 1.85, "r²SCAN+rVV10": 1.51, "rev-vdW-DF2": 1.52}, {"member": "0%", "HSE06": 1.82, "r²SCAN+rVV10": 1.49, "rev-vdW-DF2": 1.55}, {"member": "+2%", "note": "The defect overlaps its images, so this value depends on the cell's size. In r²SCAN+rVV10 it moves by +0.19 eV from Γ to the zone's boundary. In r²SCAN+rVV10 and rev-vdW-DF2 a carrier spreads over the cell, unlike in HSE06. At the charge 0, r²SCAN+rVV10 has another shape or spin than HSE06, and rev-vdW-DF2 starts from that.", "HSE06": 1.74, "r²SCAN+rVV10": 1.39, "rev-vdW-DF2": 1.45}, {"member": "+4%", "note": "A carrier spreads over the cell, so this value depends on the cell's size. In r²SCAN+rVV10 it moves by +0.27 eV from Γ to the zone's boundary.", "HSE06": 1.53, "r²SCAN+rVV10": 1.13, "rev-vdW-DF2": 1.21}], "agreement": {"margin": 0.1, "all methods": {"on_each_member's_sign": {"agree": 4, "disagree": 0}, "on_each_pair's_order": {"agree": 3, "disagree": 0, "too_close_to_tell": 3}}, "r²SCAN+rVV10 against HSE06": {"on_each_member's_sign": {"agree": 4, "disagree": 0}, "on_each_pair's_order": {"agree": 4, "disagree": 0, "too_close_to_tell": 2}, "mean_difference": -0.355, "mean_absolute_difference_as_percent_of_the_mean_size": 20.5, "mean_absolute_difference_in_changes_between_members_as_percent_of_their_mean_size": 21.2}, "rev-vdW-DF2 against HSE06": {"on_each_member's_sign": {"agree": 4, "disagree": 0}, "on_each_pair's_order": {"agree": 3, "disagree": 0, "too_close_to_tell": 3}, "mean_difference": -0.303, "mean_absolute_difference_as_percent_of_the_mean_size": 17.4, "mean_absolute_difference_in_changes_between_members_as_percent_of_their_mean_size": 20.2}}}, {"quantity": "the (+1/0) level, in eV above the middle of each method's own gap", "methods_and_checks": ["Plane-wave DFT, of single defects or pairs in free-standing monolayers, in cells of 72 to 252 sites at Γ, with no spin–orbit coupling. Each charge's lowest shape and spin was searched for, and charged cells are corrected to a lone defect. HSE06, r²SCAN+rVV10 and rev-vdW-DF2 are relaxed on their own lattices. The screened hybrid, whose exact exchange follows the sheet's screening, is a single point on HSE06's structure. X_Y is X on a site of Y, v a vacancy, ad an adatom and i an interstitial. The levels missed their lab check, by about 15% of the gap against 12 that were measured on substrates, and ordered those no better than chance. HSE06's type of doping was right in 24 of 26 cases. No formation energy was checked against a measurement."], "members": [{"member": "-2%", "note": "HSE06's gap is 2.55 eV.", "HSE06": 0.26, "screened hybrid": 0.26, "r²SCAN+rVV10": 0.26, "rev-vdW-DF2": 0.25}, {"member": "0%", "note": "HSE06's gap is 2.36 eV.", "HSE06": 0.33, "screened hybrid": 0.33, "r²SCAN+rVV10": 0.32, "rev-vdW-DF2": 0.29}, {"member": "+2%", "note": "HSE06's gap is 1.87 eV. The defect overlaps its images, so this value depends on the cell's size. In r²SCAN+rVV10 it moves by +0.18 eV from Γ to the zone's boundary. In r²SCAN+rVV10, rev-vdW-DF2 and r²SCAN+rVV10 with spin–orbit coupling a carrier spreads over the cell, unlike in HSE06. At the charge 0, r²SCAN+rVV10 has another shape or spin than HSE06, and rev-vdW-DF2 starts from that.", "HSE06": 0.33, "screened hybrid": 0.33, "r²SCAN+rVV10": 0.27, "rev-vdW-DF2": 0.28}, {"member": "+4%", "note": "HSE06's gap is 1.38 eV. A carrier spreads over the cell, so this is a shallow, band-like level whose depth is mostly set by the cell's size, above all in the screened hybrid. In r²SCAN+rVV10 it moves by +0.26 eV from Γ to the zone's boundary.", "HSE06": 0.19, "screened hybrid": 0.18, "r²SCAN+rVV10": 0.07, "rev-vdW-DF2": 0.09}], "agreement": {"margin": 0.1, "all methods": {"on_each_member's_sign": {"agree": 3, "disagree": 0, "too_close_to_tell": 1}, "on_each_pair's_order": {"agree": 2, "disagree": 0, "too_close_to_tell": 4}}, "screened hybrid against HSE06": {"on_each_member's_sign": {"agree": 4, "disagree": 0}, "on_each_pair's_order": {"agree": 2, "disagree": 0, "too_close_to_tell": 4}, "mean_difference": -0.0025, "mean_absolute_difference_as_percent_of_the_mean_size": 0.9, "mean_absolute_difference_in_changes_between_members_as_percent_of_their_mean_size": null}, "r²SCAN+rVV10 against HSE06": {"on_each_member's_sign": {"agree": 3, "disagree": 0, "too_close_to_tell": 1}, "on_each_pair's_order": {"agree": 2, "disagree": 0, "too_close_to_tell": 4}, "mean_difference": -0.0475, "mean_absolute_difference_as_percent_of_the_mean_size": 17.1, "mean_absolute_difference_in_changes_between_members_as_percent_of_their_mean_size": null}, "rev-vdW-DF2 against HSE06": {"on_each_member's_sign": {"agree": 3, "disagree": 0, "too_close_to_tell": 1}, "on_each_pair's_order": {"agree": 2, "disagree": 0, "too_close_to_tell": 4}, "mean_difference": -0.05, "mean_absolute_difference_as_percent_of_the_mean_size": 18.0, "mean_absolute_difference_in_changes_between_members_as_percent_of_their_mean_size": null}}}, {"quantity": "the (0/-1) level, in eV above the middle of each method's own gap", "methods_and_checks": ["Plane-wave DFT, of single defects or pairs in free-standing monolayers, in cells of 72 to 252 sites at Γ, with no spin–orbit coupling. Each charge's lowest shape and spin was searched for, and charged cells are corrected to a lone defect. HSE06, r²SCAN+rVV10 and rev-vdW-DF2 are relaxed on their own lattices. The screened hybrid, whose exact exchange follows the sheet's screening, is a single point on HSE06's structure. X_Y is X on a site of Y, v a vacancy, ad an adatom and i an interstitial. The levels missed their lab check, by about 15% of the gap against 12 that were measured on substrates, and ordered those no better than chance. HSE06's type of doping was right in 24 of 26 cases. No formation energy was checked against a measurement."], "members": [{"member": "-2%", "note": "HSE06's gap is 2.55 eV.", "HSE06": 1.03, "screened hybrid": 1.0, "r²SCAN+rVV10": 0.96, "rev-vdW-DF2": 0.85}, {"member": "0%", "note": "HSE06's gap is 2.36 eV.", "HSE06": 1.24, "screened hybrid": 1.23, "r²SCAN+rVV10": 1.17, "rev-vdW-DF2": 0.96}, {"member": "+2%", "note": "No such level was found in or near the gap."}, {"member": "+4%", "note": "No such level was found in or near the gap."}], "agreement": {"margin": 0.1, "all methods": {"on_each_member's_sign": {"agree": 2, "disagree": 0}, "on_each_pair's_order": {"agree": 1, "disagree": 0}}, "screened hybrid against HSE06": {"on_each_member's_sign": {"agree": 2, "disagree": 0}, "on_each_pair's_order": {"agree": 1, "disagree": 0}, "mean_difference": -0.02, "mean_absolute_difference_as_percent_of_the_mean_size": 1.8, "mean_absolute_difference_in_changes_between_members_as_percent_of_their_mean_size": 9.5}, "r²SCAN+rVV10 against HSE06": {"on_each_member's_sign": {"agree": 2, "disagree": 0}, "on_each_pair's_order": {"agree": 1, "disagree": 0}, "mean_difference": -0.07, "mean_absolute_difference_as_percent_of_the_mean_size": 6.2, "mean_absolute_difference_in_changes_between_members_as_percent_of_their_mean_size": 0.0}, "rev-vdW-DF2 against HSE06": {"on_each_member's_sign": {"agree": 2, "disagree": 0}, "on_each_pair's_order": {"agree": 1, "disagree": 0}, "mean_difference": -0.23, "mean_absolute_difference_as_percent_of_the_mean_size": 20.3, "mean_absolute_difference_in_changes_between_members_as_percent_of_their_mean_size": 47.6}}}]}